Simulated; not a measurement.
{"formula": "CoB4O7", "space_group": "Cmcm", "property": "band gap", "method": {"name": "HSE06, without phonons or spin–orbit coupling", "program": "dft", "known_error": "In our tests on 44 magnetic insulators of 3d metals, HSE06 missed the measured gap, mostly an edge of absorption, by 0.7 eV on average, and was usually too wide."}, "notes": ["Whether the gap is direct is judged in the zone of the magnetic cell, which is twice as large as the crystal's primitive cell and folds its bands.", "Excitations within a partly filled d shell can absorb light far below this gap.", "The remaining notes are on the crystal's structure and ground state.", "A real form can lie above another if it is made at high pressure or temperature. DFT can also misrank two forms, as r²SCAN puts rutile above anatase, and hcp Co above bcc.", "r²SCAN+U can choose the wrong magnetic order, or give one to a crystal that really has none."], "structure": {"cell": {"a": 10.859, "b": 6.474, "c": 5.174}, "sites": [["Co", "4c", 0, 0.2421, 0.25], ["B", "8e", 0.2966, 0, 0], ["B", "8g", 0.1172, 0.808, 0.25], ["O", "4c", 0, 0.9209, 0.25], ["O", "8g", 0.22, 0.9756, 0.25], ["O", "16h", 0.1287, 0.3171, 0.5225]], "relaxed_in": "r²SCAN+U (U = 2.3 eV on Co)", "starting_structure": "a calculated one from the Materials Project"}, "values": {"band_gap_eV": 5.12, "gap_type": "indirect, but nearly direct", "least_direct_gap_eV": 5.14, "sizes_of_the_largest_moments_within_atomic_spheres_μB": {"Co": 2.62}}, "ground_state": {"method": "r²SCAN+U", "program": "dft", "energy_above_hull_meV_per_atom": 24, "band_gap_eV": 4.01, "magnetic_order": "antiferromagnetic"}, "notes_on_the_results": {"notes": ["The remaining notes are on the crystal's structure and ground state.", "The crystal lies 24 meV per atom above another structure of this formula, one from the Materials Project in space group Pbca."]}, "run_times": {"this_property": ["HSE06 single point with band energies (48 atoms, 18 k-points, bands at 4 k-points, spin-polarised): 7.7 min on 16 vCPUs (AMD EPYC)."]}}